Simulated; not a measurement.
{"formula": "EuTe", "space_group": "Fm-3m", "property": "relaxed structure and ground state", "method": {"name": "vdW-DF3-opt2", "program": "VASP 6.6.1", "in_general": "The crystal is relaxed with density functional theory in VASP, a plane-wave PAW code, using vdW-DF3-opt2, a nonlocal van der Waals functional, with spin. DFT starts from a learned potential's guess (PET-MAD or PET-OMat) where that lies near the starting structure, and from the starting structure too where the guess goes far. A few collinear magnetic orders are tried wherever a moment survives, and the relaxation keeps the starting symmetry unless such an order lowers it. All this is at 0 K, for perfectly ordered crystals, without zero-point energy, spin–orbit coupling or a Hubbard U. VASP gives the energies, forces and stresses, and our own optimiser moves the atoms and the cell, with the stress corrected for the finite cutoff.", "caveats": ["The ground state's runs didn't search the filling of the open d or f shell, so a state of lower energy, perhaps with a gap, may have been missed."]}, "caution": "Some of these results are doubtful; see the notes after them.", "structure": {"cell": {"a": 6.447}, "sites": [["Eu", "4a", 0, 0, 0], ["Te", "4b", 0.5, 0.5, 0.5]], "relaxed_in": "vdW-DF3-opt2", "starting_structure": "a measured one from the Crystallography Open Database", "before_relaxation": {"space_group": "Fm-3m", "cell": {"a": 6.572}, "sites": [["Eu", "4a", 0, 0, 0], ["Te", "4b", 0.5, 0.5, 0.5]]}}, "values": {"volume_Å3_per_atom": 33.49, "density_g_per_cm3": 6.93, "formation_energy_eV_per_atom": -1.716, "band_gap_eV": 0.0, "magnetic_order": "ferromagnetic", "net_spin_moment_μB_per_formula_unit": 6.99, "largest_atomic_spin_moment_μB": 6.82}, "measured": ["Measured at an unlisted temperature: a = 6.572 Å (Klemm and Senff, Zeitschrift für anorganische und allgemeine Chemie, 1939; COD 1010578). Cells that old were often given in kX units, and so may be 0.2% too short. The relaxed volume is 5.6% smaller."], "notes_on_the_results": {"notes": ["Relaxed EuTe: space group Fm-3m, 2 atoms in the primitive cell, 33.49 Å³ per atom, 6.93 g/cm³", "Neighbours: Eu has 6 Te at 3.22 Å [EuTe₆ octahedron]. Te has 6 Eu at 3.22 Å.", "Formation energy: −1.716 eV per atom, from bcc Eu (space group Im-3m, antiferromagnetic in vdW-DF3-opt2) and trigonal Te (space group P3_121).", "Magnetism: ferromagnetic, with a net moment of 6.99 μB per formula unit (μ₀M = 1.216 T). The pairs that Te bridges at over 140° are Eu–Te–Eu at 6.45 Å (180°). The moments within atomic spheres, whose radii are about 0.4 of each atom's shortest bond and so grow with it, are Eu 6.82, Te −0.06 μB.", "This is the lowest state found from five collinear starts. On the structure relaxed from parallel spins, rougher runs with fewer k-points give the states these energies in meV per Eu, by the share of Eu–Eu pairs that are opposed: parallel, 0; 1/4 at 4.56 Å and half at 6.45 Å, +9.4; 2/3 at 4.56 Å and none at 6.45 Å, +18.2; half at 4.56 Å and all at 6.45 Å, +18.8. With each relaxed and with the full k-points, the best other state of short period lies 17.7 meV per Eu higher. An order that turns over less often, as with two layers up and two down, or unevenly, as with one spin in four, lies closer to parallel spins, at +9.6 meV per Eu with the full k-points, but isn't counted as the best other state. The list leaves out further states, from +22 up.", "Band gap (vdW-DF3-opt2): none, as the valence and conduction bands overlap, by at least 0.32 eV. The density of states at the Fermi level, averaged over about 0.1 eV, is 0.44 per eV per atom. Its spin polarisation is 80%, in favour of the majority spin. It isn't a half-metal: the minority spin has a gap of 1.41 eV, but the Fermi level lies 0.17 eV above it. But vdW-DF3-opt2 puts europium's filled 4f states too high, which often closes a gap, and makes what is said of the two spins unreliable. The electrons here nearly fill whole bands, so the real crystal may well be a semiconductor."], "on_the_method": {"caveats": ["The density of states at the Fermi level, averaged over about 0.1 eV, is 0.44 per eV per atom. Its spin polarisation is 80%, in favour of the majority spin. It isn't a half-metal: the minority spin has a gap of 1.41 eV, but the Fermi level lies 0.17 eV above it. But vdW-DF3-opt2 puts europium's filled 4f states too high, which often closes a gap, and makes what is said of the two spins unreliable."]}}, "run_times": {"this_calculation": ["VASP, vdW-DF3-opt2 single point, 9 runs (spin-polarised): from 15 s (2 atoms, 4×4×4 k-mesh, light settings) to 3.3 min (8 atoms, 432 k-points) on 16 vCPUs, summing to 12 min.", "The learned potential PET-OMat, finite-difference Hessian to precondition DFT's relaxation, 3 runs: from 7 s (4 atoms) to 8 s (2 atoms) on 4 vCPUs (AMD EPYC), summing to 23 s.", "VASP, vdW-DF3-opt2 relaxation, 3 runs (spin-polarised): from 3.0 min (2 atoms, 9×9×9 k-mesh, 3 steps) to 13 min (4 atoms, 864 k-points, 5 steps) on 16 vCPUs, summing to 19 min.", "VASP, vdW-DF3-opt2 single point with band energies (2 atoms, 12×12×12 k-mesh, bands at 77 k-points, spin-polarised): 70 s on 16 vCPUs (Intel Xeon).", "Together these used 8.6 vCPU-hours."]}}